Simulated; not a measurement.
{"formula": "Fe3GaC", "space_group": "R-3m", "property": "orbital make-up of the electronic states", "method": {"name": "r²SCAN, with Löwdin's projections of the states", "program": "our DFT code", "known_error": "In our tests on 61 crystals, our DFT code and VASP agreed within 0.05 eV on a centre and 1 point on a share nine times in ten, but another choice of orbitals often changes a share by 10 to 60% of itself, and typically moves a centre by 0.1 eV, or by 0.3 for an early metal's d and 0.7 for a metal's p."}, "notes": ["Our DFT code projects the states on free atoms' orbitals, made orthogonal by Löwdin's method, and our own script averages over energy, so counts and shares are approximate.", "A shell's centre is the mean energy of the middle 80% of its filled states, over all its element's atoms, and its marks are the means around their 10% and 90% points. Its count includes its share of the bonds, so a formally empty shell has one too.", "Energies are from the Fermi level, and states are counted down to −12 eV, or −17 for Ga 4s, Ga 4p and C 2p. A shell may have gaps between its marks, so its centre is a mean and needn't be a level. Weight in a distant band can pull a mark far out, and the centre too.", "Densities of states are of both spins, and are converged to about 5%, except beside narrow peaks and in dips. Those at the Fermi level are averaged over about 0.1 eV, so beside a steep edge they take in its tail.", "The rest of the states lies in shells that aren't named, such as most elements' outer s, or in no orbital, as between the atoms. Most metals' empty p shells aren't projected on, so their neighbours' counts and shares take in part of that weight.", "The remaining notes are on the crystal's structure and ground state.", "r²SCAN puts the magnetic metals Cr, Fe and Co too low in energy beside many of their compounds, so one that has been made can seem unstable, most of all where that element is among its competing phases.", "r²SCAN can give a metal moments that are too large, or that the real one lacks, and can choose the wrong order."], "structure": {"cell": {"a": 5.304, "c": 6.943}, "sites": [["Fe", "9d", 0.5, 0, 0.5], ["Ga", "3b", 0, 0, 0.5], ["C", "3a", 0, 0, 0]], "relaxed_in": "r²SCAN", "starting_structure": "a calculated one, made by putting other elements into a structure from the Materials Project or the Crystallography Open Database and relaxing it with the learned potential PET-OMat"}, "values": {"filled_shells": {"Fe 3d": {"electrons_per_atom": 6.6, "centre_eV": -3.04, "lower_mark_eV": -5.7, "upper_mark_eV": -1.0}, "Ga 4s": {"electrons_per_atom": 1.3, "centre_eV": -7.65, "lower_mark_eV": -9.0, "upper_mark_eV": -3.5}, "Ga 4p": {"electrons_per_atom": 2.6, "centre_eV": -3.82, "lower_mark_eV": -7.4, "upper_mark_eV": -1.3}, "C 2p": {"electrons_per_atom": 3.6, "centre_eV": -5.59, "lower_mark_eV": -7.9, "upper_mark_eV": -2.4}}, "states_at_the_fermi_level_per_eV_per_atom": 0.45, "mean_states_per_eV_per_atom_in_ranges_from_the_fermi_level": {"−1.5 to 0 eV": 0.62, "−0.3 to 0 eV": 0.45, "0 to 0.3 eV": 0.6, "0 to 1.5 eV": 0.8}, "shares_at_the_fermi_level_percent": {"Fe 3d": 89, "Ga 4p": 3, "C 2p": 2, "the rest": 5}, "states_at_the_fermi_level_per_eV_per_atom_of_its_element": {"Fe 3d": 0.67, "Ga 4s": 0.006, "Ga 4p": 0.066, "C 2p": 0.053}}, "ground_state": {"method": "r²SCAN", "program": "our DFT code", "energy_above_hull_meV_per_atom": 134, "magnetic_order": "antiferromagnetic"}, "notes_on_the_results": {"notes": ["Within 1.5 eV of the Fermi level the density of states, per eV and atom and averaged over about 0.1 eV, is highest (1.31) at +1.30 eV. Within 1.5 eV of the Fermi level it is lowest (0.31) at −0.55 eV.", "The remaining notes are on the crystal's structure and ground state.", "The crystal's relaxation began in space group Pm-3m with 5 atoms in the primitive cell, and didn't keep that symmetry."]}, "run_times": {"this_property": ["Our DFT code, r²SCAN single point with density of states (10 atoms, 8×8×8 k-mesh, 15×15×15 k-mesh for the density of states, spin-polarised): 46 s on 16 vCPUs (AMD EPYC)."]}}